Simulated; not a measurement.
{"formula": "In6Ga3Sn", "space_group": "R32", "property": "Mössbauer parameters", "of": {"nucleus": "119Sn"}, "method": {"name": "r²SCAN", "program": "our DFT code", "known_error": "In our tests its isomer shifts missed 27 measured ones by 0.12 mm/s on average, and its splittings were typically a quarter off, and too large for tin(II)."}, "notes": ["The parameters are for atoms at rest. Velocities are for the γ ray of 23.87 keV. The splitting has the sign of eQVzz, for the excited level's tabulated quadrupole moment Q of −132 mb (Stone, IAEA, INDC(NDS)-0833, 2021).", "The isomer shift is against CaSnO₃ or SnO₂, from the density at the nucleus by a straight line that is fitted to the measured shifts of 27 sites. How well it ranks similar crystals hasn't been tested.", "Spin–orbit coupling is left out, which can move the gradients at and beside In and Sn. In our tests it moved some heavy elements' by next to nothing, and Bi's in Bi₂Se₃ by over half.", "The remaining notes are on the crystal's structure and ground state.", "r²SCAN puts grey tin, the reference for Sn, about 0.1 eV per atom too far below white tin, the metal (against the real difference in Mehl et al., arXiv:2010.07168). So a metal's formation energy can be about 0.1 eV too high for each Sn atom, as our fit to measured intermetallics also finds, with a wide scatter. That changes its energy above the hull only where elemental Sn is a competing phase."], "caution": "The crystal's structure or ground state is in some doubt; see the notes after the results.", "values": {"sites": {"Sn": {"isomer_shift_mm_per_s": 2.51, "quadrupole_splitting_mm_per_s": -0.38, "Vzz_1e21_V_per_m2": 4.63, "asymmetry": 0, "Vzz_axis": "along c (towards a neighbouring Ga)"}}}, "structure": {"cell": {"a": 8.245, "c": 12.692}, "sites": [["In", "9d", 0.656, 0, 0], ["In", "9e", 0.3665, 0, 0.5], ["Ga", "3a", 0, 0, 0], ["Ga", "6c", 0, 0, 0.2546], ["Sn", "3b", 0, 0, 0.5]], "relaxed_in": "r²SCAN", "starting_structure": "a calculated one from the Alexandria database"}, "ground_state": {"method": "r²SCAN", "program": "our DFT code", "energy_above_hull_meV_per_atom": 71, "magnetic_order": "none"}, "repeats": [{"of": "a Mössbauer calculation", "report": ["Mössbauer parameters of ¹¹⁹Sn, by VASP in r²SCAN, for the crystal at rest and without moments. Every atom is held where it was in our DFT code's calculation of the quadrupole splitting.", "Sn: quadrupole splitting −0.39 mm/s, from Vzz = +4.71 along c (towards a neighbouring Ga) and η = 0.", "Vzz is in 10²¹ V/m², and the splitting is for Q = −132 mb.", "Spin–orbit coupling is left out, which can move the gradients at and beside In and Sn.", "By ABINIT in r²SCAN, with every atom held where it was in our DFT code's calculation, the isomer shift of ¹¹⁹Sn is +2.51 mm/s at Sn. ABINIT freezes the core electrons, so it has a straight-line calibration of its own, which misses 27 measured sites by 0.12 mm/s on average.", "ABINIT's shift is for our DFT code's structure, and comes from a line of its own, fitted to nearly the same measured crystals. The number of sites follows from the structure, which the repeat holds, so it isn't checked."]}], "notes_on_the_results": {"notes": ["By Löwdin's projections, Sn's valence shell holds 1.45 s and 2.48 p electrons, of which the p orbital along the axis of Vzz holds 0.77 electrons, and the two across it 0.85 each on average. These counts move charge from anions to cations, so they compare only between sites with like neighbours, and to about 0.03 electron. In our tests an imbalance of under 0.2 electron followed the gradient poorly. In a few test crystals an s electron was worth about +3.6 mm/s of shift, and a p electron −0.4.", "The remaining notes are on the crystal's structure and ground state.", "The crystal's relaxation moved far from the starting structure."]}, "run_times": {"this_property": ["Our DFT code, r²SCAN single point with electric field gradients, 2 runs (10 atoms): 18 s (864 k-points) and 39 s (1,600 k-points) on 16 vCPUs (AMD EPYC).", "Our DFT code, r²SCAN single point (10 atoms, 500 k-points): 48 s on 4 vCPUs (AMD EPYC).", "Together these used 18 vCPU-minutes."]}}